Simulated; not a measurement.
{"formula": "Cs2CuF6", "space_group": "I4/mmm", "property": "magnetic ground state among collinear orders", "method": {"name": "r²SCAN", "program": "dft", "known_error": "On insulators without a U in our tests, it told rightly whether a magnet has a net moment or is an antiferromagnet in 124 of 135, missed measured ordered moments by 0.4 μB on average, and gave an order to 9 of 22 that really have none. Its competing phases and elements may have used one too. Put on one zero, their energies agreed within 0.13 meV per atom in nine of ten, but about one magnetic run in fifty ended in another state."}, "notes": ["The moments are spins alone, and a site's is that within a sphere whose radius is about 0.4 of its atom's shortest bond.", "A label such as F1 counts that element's sites, in the structure's order."], "caution": "Some of these results are doubtful; see the notes after them.", "structure": {"cell": {"a": 6.425, "c": 8.615}, "sites": [["Cs", "4d", 0, 0.5, 0.25], ["Cu", "2a", 0, 0, 0], ["F", "4e", 0, 0, 0.2038], ["F", "8h", 0.2047, 0.2047, 0]], "relaxed_in": "r²SCAN", "starting_structure": "a measured one from the Crystallography Open Database"}, "values": {"magnetic_order": "ferromagnetic", "kind_of_order_is_decided_in_this_method": false, "net_moment_μB_per_formula_unit": 1.0, "magnetisation_T": 0.066, "site_moments_μB": {"Cu": 0.52, "F1": -0.03, "F2": 0.13}, "list_of_orders_from_another_structure_or_filling": [{"order": "spins opposed in half of the Cu–Cu pairs at 6.26 Å", "energy_meV_per_magnetic_atom": -0.2}, {"order": "parallel spins", "energy_meV_per_magnetic_atom": 0}, {"order": "spins opposed in all of the Cu–Cu pairs at 6.26 Å", "energy_meV_per_magnetic_atom": 0.7}]}, "ground_state": {"method": "r²SCAN", "program": "dft", "energy_above_hull_meV_per_atom": 0}, "notes_on_the_results": {"notes": ["By their coarse meshes of k-points, the list's energies can be several meV off.", "The runs in the list of orders had another structure, spin state or filling of the orbitals than the ground state, so their energies don't measure the coupling of its spins.", "The lowest orders that were compared lie within 1 meV per magnetic atom of each other, so in this method the crystal would order only below about 10 K, if at all, unless other pairs of spins couple more strongly.", "In a separate calculation of its elastic constants at 0 K, a strain lowered the structure's energy, so it came out mechanically unstable. These values are for it undistorted.", "The crystal's relaxation began in space group Fm-3m with 9 atoms in the primitive cell, and didn't keep that symmetry.", "Learned potentials relaxed some other structures of this formula and put them higher, and DFT didn't calculate them, so one may still be lower.", "The magnetic order is undecided, since the lowest states are too close to rank with confidence. One of them has opposed spins and no net moment, and the values are for another.", "No state is clearly lower than this one, of those found from 12 collinear starts. The list's distances and energies, per Cu, are from rougher runs with fewer k-points, on one structure close to the final one. With the two compared states relaxed and with the full k-points, the best other state lies 0.2 meV per Cu lower. That is so slight that parallel spins are shown by convention. In the rougher runs, an opposed order at −0.2 meV per Cu has a gap in r²SCAN that is 0.11 eV wider than parallel spins'.", "The starting structure's symmetry leaves electrons in a partly filled degenerate level, so strains that split it were tried too, and led to this state.", "Parallel spins gain 85 meV per Cu on leaving the crystal's symmetry, under which the electrons share a degenerate level's orbitals equally. That comes from filling some of those orbitals rather than others, together with the distortion, and mostly from the filling if the atoms hardly move.", "Without a U, the gap in r²SCAN of a compound with moments on an open d shell can be several times too narrow."]}}